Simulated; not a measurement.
{"formula": "Ba2PtH6", "space_group": "Cmce", "property": "large polarons", "method": {"name": "r²SCAN, by Fröhlich's model and Feynman's solution of it, from the band masses, the Born charges and the vibrations at Γ", "program": "dft", "known_error": "In our tests on six simple semiconductors and halides, the electrons' coupling lay within 20% of the value that follows from measurements in five (listed by Devreese, arXiv:cond-mat/0004497) and was half of it in CuCl (whose measured phonon we took from memory), and holes, edges of d or f bands and compounds of Pb, Bi or Po weren't tested."}, "notes": ["Spin–orbit coupling is left out. Where an edge is made of the levels of Pt, other than s levels, it can change that carrier's mass severalfold, and the other values change with the mass.", "Masses are in electron masses, at the polar phonons' energy from each band edge, and α is the Fröhlich coupling. The model leaves out short-range forces, which can trap a carrier whatever its α.", "Here k is in the reciprocal vectors of the cell that is given.", "The remaining notes are on the crystal's structure and ground state.", "The gap in r²SCAN is typically 20 to 30% too narrow, by our tests."], "caution": "Some of these results are doubtful; see the notes after them.", "values": {"electron_frohlich_coupling": null, "electron_polaron_binding_meV": null, "electron_polaron_mass_m_e": null, "hole_frohlich_coupling": null, "hole_polaron_binding_meV": null, "hole_polaron_mass_m_e": null, "mean_longitudinal_polar_phonon_meV": 37}, "structure": {"cell": {"a": 14.505, "b": 5.991, "c": 5.992}, "sites": [["Ba", "8d", 0.3584, 0, 0], ["Pt", "4a", 0, 0, 0], ["H", "8d", 0.114, 0, 0], ["H", "8e", 0.25, 0.2502, 0.25], ["H", "8f", 0, 0.1965, 0.1965]], "relaxed_in": "r²SCAN", "starting_structure": "a calculated one from the Materials Project"}, "ground_state": {"method": "r²SCAN", "program": "dft", "energy_above_hull_meV_per_atom": 0, "magnetic_order": "none"}, "notes_on_the_results": {"notes": ["ε∞ is 5.71 and ε₀ is 13.7, and 1/ε∞ − 1/ε₀, as a mean over directions, is 0.104. The longitudinal polar modes that screen most lie between 12 and 194 meV. One mean stands for them only roughly.", "Electrons, at a point near k = (1, 0, 0.45): the conductivity mass is 0.46, and α uses ⟨√m⟩² = 0.50. Summed over the polar modes, α is 1.68, and with a mean phonon of 37 meV the length √(ħ/2mω) is 14.4 Å. The polaron is bound by 63.5 meV, and its mass is 0.65. None of these numbers for the electrons counts as a value, since in r²SCAN another valley at a point near k = (0, 0.45, 0), or a flat stretch of the band, lies within 0.05 eV of their edge, and the model leaves that out.", "Holes, at a point near k = (0.03, 0.25, 0.25): the conductivity mass is 0.58, and α uses ⟨√m⟩² = 1.2. Summed over the polar modes, α is 2.71, and with a mean phonon of 37 meV the length √(ħ/2mω) is 9.0 Å. The polaron is bound by 105 meV, and its mass is 2.4. With the band's anisotropy, the coupling is taken to add to the polaron's mass as α = 5.11 would in a round band. By direction and band, the masses run from about 0.18 to 9.7 or more, so one mass stands for them only roughly. None of these numbers for the holes counts as a value, since in r²SCAN another valley at a point near k = (0, 0.55, 0), or a flat stretch of the band, lies within 0.05 eV of their edge, and the model leaves that out."]}, "run_times": {"this_property": ["r²SCAN DFPT Γ-point phonons, permittivity and Born charges with their ground state (18 atoms, 75 k-points, 6×6×6 k-mesh for the density and further k-points of its own for the field's response): 72 s on 16 vCPUs (AMD EPYC).", "r²SCAN single point with band energies, 2 runs (18 atoms, 36 k-points): 8 s (bands at 105 k-points) and 13 s (bands at 393 k-points) on 16 vCPUs (AMD EPYC).", "r²SCAN single point with band energies, 4 runs (18 atoms, 36 k-points): from 10 s (bands at 1 k-point) to 14 s (bands at 25 k-points) on 4 vCPUs (AMD EPYC), summing to 47 s.", "Together these used 28 vCPU-minutes."]}}